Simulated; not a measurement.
{"material": "amorphous C₈₅B₁₅ at 3.274 g/cm³", "nominal_atomic_percent": {"B": 15.0, "C": 85.0}, "how_its_cells_were_made": "Learned potentials (NEPs) cooled 6 melts of about 100 atoms (starting temperature 5600 to 6400 K) at 12 to 56 K/ps, at the stated density. Of several coolings of each, the amorphous one of lowest energy was annealed by the learned potential PET-MAD. The amorphous ones were 6 from NEP89. VASP, in r²SCAN+rVV10 without spin, then relaxed each glass's atoms at 0 K. Springs hindered gas molecules from forming while it was hot. The density is an input. So fast a quench leaves far more dangling bonds than a real film has, and the composition may really crystallise or unmix.", "cell": "Number 5 of 6. One cell's values scatter about the glass's.", "atoms_in_the_cell": {"B": 16, "C": 87}, "structure": {"method": "A learned potential's quench, last relaxed in r²SCAN+rVV10 by our DFT code.", "cubic_cell_side_angstrom": 8.517, "positions_angstrom": {"B": [[8.41, 3.06, 2.94], [6.49, 3.53, 3.03], [4.08, 6.05, 7.48], [4.91, 2.61, 1.27], [7.56, 5.49, 6.78], [8.45, 3.86, 5.01], [2.06, 0.25, 2.21], [0.55, 5.37, 2.41], [2.19, 3.6, 0.92], [1.6, 7.17, 6.26], [6.79, 6.57, 2.61], [6.42, 5.76, 5.32], [0.49, 2.1, 1.4], [5.45, 0.58, 3.55], [4.59, 0.68, 0.46], [2.92, 0.43, 5.24]], "C": [[7.78, 5.64, 1.53], [3.16, 5.11, 5.36], [0.74, 5.37, 4.69], [2.62, 6.47, 3.4], [5.43, 7.29, 2.07], [3.68, 3.65, 7.25], [2.69, 5.46, 8.09], [7.54, 7.82, 3.41], [1.13, 1.47, 3.81], [4.62, 6.39, 1.26], [0.74, 1.58, 6.27], [2.62, 2.87, 2.36], [5.71, 0.02, 1.38], [1.09, 8.43, 1.09], [3.33, 7.19, 1.09], [5.82, 7.26, 5.34], [7.52, 6.86, 7.59], [3.15, 3.8, 4.57], [3.44, 6.44, 4.7], [2.93, 5.16, 2.61], [3.95, 2.32, 2.5], [4.81, 6.8, 4.29], [0.86, 4.12, 3.58], [6.13, 7.22, 7.9], [1.09, 6.38, 3.56], [2.84, 2.51, 6.87], [7.49, 1.94, 4.83], [6.61, 1.73, 7.7], [6.44, 4.32, 7.17], [8.27, 1.61, 3.62], [8.34, 6.25, 0.25], [4.39, 1.68, 3.67], [6.27, 2.33, 1.87], [1.89, 5.18, 1.58], [0.53, 7.78, 5.32], [5.41, 7.95, 6.67], [1.77, 5.3, 5.82], [0.25, 5.08, 7.75], [4.36, 5.04, 1.99], [8.27, 2.69, 5.98], [5.16, 1.87, 8.3], [8.35, 0.28, 6.1], [3.91, 1.56, 5.02], [4.63, 4.09, 0.83], [3.13, 7.7, 2.58], [8.37, 0.72, 1.21], [2.36, 3.95, 3.36], [1.97, 0.42, 8.26], [0.31, 7.5, 4.03], [1.16, 7.82, 7.64], [7.89, 5.23, 5.23], [1.71, 1.54, 5.11], [2.2, 6.31, 0.71], [3.02, 7.53, 5.79], [4.13, 4.81, 6.44], [5.82, 5.81, 3.66], [3.41, 8.32, 8.46], [7.29, 4.34, 0.87], [2.81, 2.52, 5.37], [5.01, 1.99, 5.95], [7.51, 0.6, 8.42], [5.29, 4.56, 3.15], [4.53, 3.63, 4.07], [6.03, 0.97, 6.46], [4.33, 2.37, 7.2], [7.37, 3.06, 7.23], [8.34, 3.75, 8.25], [4.56, 7.81, 3.18], [3.36, 4.09, 0.07], [6.33, 0.98, 2.3], [7.08, 0.72, 5.48], [6.57, 2.91, 4.35], [8.24, 8.2, 7.41], [6.53, 8.31, 4.49], [7.69, 0.58, 2.59], [3.95, 7.61, 7.05], [5.54, 4.55, 6.0], [5.93, 4.65, 0.07], [5.33, 6.07, 8.46], [1.0, 2.86, 0.16], [5.47, 3.26, 5.17], [6.4, 8.29, 0.25], [1.7, 1.74, 2.5], [1.02, 7.1, 0.39], [7.39, 3.18, 1.77], [1.55, 5.24, 7.17], [1.63, 1.86, 7.57]]}}, "density": {"method": "It's an input.", "g_per_cm3": 3.27}, "pressure": {"method": "The static pressure at that density, in r²SCAN+rVV10 by our DFT code.", "known_error": "It was within 1.5 GPa of VASP's in 19 films. It depends on the quench, and isn't a prediction of a deposited film's stress.", "caution": "Some of these results are doubtful; see the notes after them.", "gpa": 26.8, "notes_on_the_results": {"caution": ["At this density the quenched network is strongly compressed, so the values below aren't those of a film that is free of stress."]}}, "thermal_conductivity": {"method": "Calculated by the harmonic theory of Allen and Feldman, in r²SCAN+rVV10 without spin, by our plane-wave PAW DFT code. That relaxed the cell's atoms again at its volume, to 0.003 eV/Å, and found its force constants by perturbation theory, at 500 eV and the k-point (¼, ¼, ¼). They were interpolated to 4×4×4 wavevectors. The long-ranged forces of the Born charges are left out in this cell, where the filled and empty levels at that k-point, which may be a defect's, lie within 0.5 eV, and the levels there are smeared by 0.05 eV. A mode's diffusivity sums its couplings to the others by the heat flux, and we gave that sum's delta function a Gaussian's standard deviation of 2.9 meV, which is four spacings of the lower half of the modes. The modes have Bose–Einstein statistics, and the structure is frozen at every temperature. Anharmonicity, the long free paths of sound waves, any electrons' heat and a film's interfaces are left out.", "known_error": "It failed its check, and can read far too low. For 17 films of silicon nitride, silicon and carbon at room temperature, it gave a median 0.7 of the measured value, and 0.4 to 1.0 for eight in ten. It told them apart no better than one constant does. Hydrogenated silicon came out at a third of the measured value, and a bulk diamond-like carbon at under a tenth. Three carbon films read 0.8 to 1.5 at room temperature, and 0.4 to 0.9 at 100 K.", "cautions": ["Some of these results are doubtful; see the notes after them."], "at_300_k_w_per_m_k": 2.33, "along_x_y_and_z_at_300_k_w_per_m_k": [2.59, 2.06, 2.35], "by_temperature_w_per_m_k": {"100 K": 0.452, "150 K": 0.927, "200 K": 1.44, "250 K": 1.92, "300 K": 2.33, "400 K": 2.97, "500 K": 3.39, "600 K": 3.67}, "notes_on_the_results": {"cautions": ["In this cell, halving or doubling the Gaussian changes the value at 300 K by 15%.", "In this cell, halving or doubling the Gaussian changes the value at 100 K by 46%."]}}, "run_times": ["r²SCAN+rVV10 relaxation, perturbation theory and Allen–Feldman sums in our DFT code (103 atoms): 252 s on 16 vCPUs (AMD EPYC)."]}